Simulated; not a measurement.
{"formula": "SiS2", "space_group": "P-3m1", "property": "electronic permittivity and Born charges", "method": {"name": "HSE06 perturbation theory, with the ions held, on the structure from r²SCAN+rVV10", "program": "dft", "known_error": "In our tests of HSE06 on 19 crystals without moments, the electronic permittivity was typically 2% from the measured one, and at worst 35% too low."}, "notes": ["The indices and the reflectance, at normal incidence, hold well below the gap and above the vibrations, and the polarisability is by Clausius and Mossotti's relation. A single permittivity is a mean over directions, and the single index and the reflectance follow from the mean electronic permittivity. The principal indices are listed lowest first, and the birefringence is their spread.", "Tensors have x along a and y in the plane of a and b, and a Born tensor is that of the atom at its site's listed position, with a row for each direction of the field.", "The structure's stability wasn't tested in HSE06.", "The remaining notes are on the crystal's structure and ground state.", "The gap in r²SCAN+rVV10 is typically 20 to 30% too narrow, by our tests."], "caution": "The crystal's structure or ground state is in some doubt; see the notes after the results.", "values": {"electronic_permittivity": 6.03, "refractive_index": 2.46, "principal_refractive_indices": [2.052, 2.634, 2.634], "birefringence": 0.582, "reflectance_below_the_gap": 0.177, "electronic_polarisability_Å3_per_formula_unit": 8.22, "electronic_permittivity_tensor": [[6.94, 0, 0], [0, 6.94, 0], [0, 0, 4.21]], "born_charges_e": [{"site": "Si", "mean": 3.32, "tensor": [[4.3, 0, 0], [0, 4.3, 0], [0, 0, 1.36]]}, {"site": "S", "mean": -1.66, "tensor": [[-2.15, 0, 0], [0, -2.15, 0], [0, 0, -0.68]]}]}, "structure": {"cell": {"a": 3.281, "c": 5.894}, "sites": [["Si", "1a", 0, 0, 0], ["S", "2d", "1/3", "2/3", 0.2229]], "relaxed_in": "r²SCAN+rVV10", "starting_structure": "a calculated one from the Open Quantum Materials Database"}, "ground_state": {"method": "r²SCAN+rVV10", "program": "dft", "energy_above_hull_meV_per_atom": 98, "magnetic_order": "none"}, "notes_on_the_results": {"notes": ["The remaining notes are on the crystal's structure and ground state.", "The crystal lies 98 meV per atom above another structure of this formula, one from the Materials Project in space group P2_1/c.", "Another structure of this formula, a measured one (COD 1010272) in space group Ibam, whose strongest bonds, judged by their lengths, form chains, lies 91 meV per atom below the crystal."]}, "run_times": {"this_property": ["HSE06 single point (3 atoms, 81 k-points): 5 s on 16 vCPUs (AMD EPYC).", "HSE06 DFPT permittivity and Born charges with their ground state (3 atoms, 81 k-points, 160-point k-mesh for the field's response in a reduced basis, 1,584-point k-mesh for the sum of the electric susceptibility, 32-point k-mesh for the exact exchange in that response): 1.9 min on 16 vCPUs (AMD EPYC).", "Together these used 31 vCPU-minutes."]}}